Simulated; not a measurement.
{"formula": "Bi(SO3)F", "space_group": "P2_1/m", "property": "band gap", "method": {"name": "HSE06, without phonons or spin–orbit coupling, but for the values that name the coupling", "program": "dft", "known_error": "In our tests on 56 compounds of Tl, Pb or Bi, HSE06 without spin–orbit coupling missed the measured gap by 0.5 eV on average, and was usually too wide."}, "notes": ["HSE06's band edges were sought on its k-mesh, at points where the ground state's bands lie at or near their edges, and where its own levels pointed to a narrower gap. So a place that symmetry doesn't fix is usually taken from those bands, and is only rough.", "The change that spin–orbit coupling makes to the gap is from HSE06 made self-consistent with it.", "In our tests on 16 gaps under 4 eV, HSE06 with the coupling was 0.2 eV narrower than measured on average, and it can be 1 eV narrower in an ionic crystal.", "Coordinates of k are in the reciprocal axes of the conventional cell."], "values": {"band_gap_eV": 4.63, "gap_type": "indirect", "valence_top_at": "near k = (0.5, 0.44, 0.5)", "conduction_bottom_at": "zone-boundary point k = (0.5, 0, 0.5)", "least_direct_gap_eV": 4.68, "least_direct_gap_at": "zone-boundary point k = (0.5, 0, 0.5)", "band_gap_with_spin_orbit_eV": 3.56, "gap_type_with_spin_orbit": "indirect, but nearly direct", "least_direct_gap_with_spin_orbit_eV": 3.58}, "structure": {"cell": {"a": 4.555, "b": 7.05, "c": 6.488, "beta": 89.46}, "sites": [["Bi", "2e", 0.0908, 0.25, 0.1566], ["S", "2e", 0.8598, 0.25, 0.6674], ["O", "2e", 0.1033, 0.25, 0.5039], ["O", "4f", 0.0569, 0.5838, 0.1866], ["F", "2e", 0.6208, 0.25, 0.1953]], "relaxed_in": "r²SCAN", "starting_structure": "a calculated one, made by putting other elements into a structure from the Materials Project or the Crystallography Open Database and relaxing it with the learned potential PET-OMat"}, "ground_state": {"method": "r²SCAN", "program": "dft", "energy_above_hull_meV_per_atom": 105, "band_gap_eV": 3.83, "band_gap_with_spin_orbit_eV": 2.76, "magnetic_order": "none"}, "run_times": {"this_property": ["HSE06 single point with band energies, 2 runs (12 atoms, 24 k-points): 13 s (bands at 4 k-points) and 15 s (bands at 6 k-points) on 16 vCPUs (AMD EPYC).", "HSE06+SOC single point with band energies (12 atoms, 24 k-points, bands at 4 k-points): 87 s on 16 vCPUs (AMD EPYC).", "Together these used 31 vCPU-minutes."]}}